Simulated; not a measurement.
{"formula": "CsPbBr3", "space_group": "Pm-3m", "property": "orbital make-up of the electronic states", "method": {"name": "r²SCAN+rVV10, with Löwdin's projections of the states", "program": "our DFT code", "known_error": "In our tests on 61 crystals, our DFT code and VASP agreed within 0.05 eV on a centre and 1 point on a share nine times in ten, but another choice of orbitals often changes a share by 10 to 60% of itself, and typically moves a centre by 0.1 eV, or by 0.3 for an early metal's d and 0.7 for a metal's p."}, "notes": ["Our DFT code projects the states on free atoms' orbitals, made orthogonal by Löwdin's method, and our own script averages over energy, so counts and shares are approximate.", "A shell's centre is the mean energy of the middle 80% of its filled states, over all its element's atoms, and its marks are the means around their 10% and 90% points. Its count includes its share of the bonds, so a formally empty shell has one too.", "Energies are from the valence-band top, and states are counted down to −17 eV. A shell may have gaps between its marks, so its centre is a mean and needn't be a level. Weight in a distant band can pull a mark far out, and the centre too.", "The shares of the highest filled and the lowest empty state are means over any states that are degenerate with them. Those within 0.3 eV can differ, since a flatter band nearby can outweigh that state.", "The rest of the states lies in shells that aren't named, such as most elements' outer s, or in no orbital, as between the atoms. Most metals' empty p shells aren't projected on, so their neighbours' counts and shares take in part of that weight.", "The empty d shell of Cs isn't projected on, so the other atoms' shares take in part of that weight.", "These states are calculated without spin–orbit coupling, which would split Br 4p, Cs 5p and Pb 6p, and could mix or swap the make-up of the band edges.", "The remaining notes are on the crystal's structure and ground state.", "A real form can lie above another if it is made at high pressure or temperature. DFT can also misrank two forms, as r²SCAN puts rutile above anatase, and hcp Co above bcc.", "Without spin–orbit coupling, the gap in r²SCAN+rVV10 of a compound of Pb, Bi or Po can be far wider than the real one, as it is in PbTe and Bi₂Te₃.", "With spin–orbit coupling a gap in r²SCAN+rVV10 is usually too narrow, so it needn't be nearer the real one than the gap without."], "caution": "The crystal's structure or ground state is in some doubt; see the notes after the results.", "structure": {"cell": {"a": 5.882}, "sites": [["Cs", "1a", 0, 0, 0], ["Pb", "1b", 0.5, 0.5, 0.5], ["Br", "3c", 0, 0.5, 0.5]], "relaxed_in": "r²SCAN+rVV10", "starting_structure": "a calculated one from the Materials Project"}, "values": {"filled_shells": {"Cs 5p": {"electrons_per_atom": 6.0, "centre_eV": -8.52, "lower_mark_eV": -8.6, "upper_mark_eV": -8.5}, "Pb 6s": {"electrons_per_atom": 1.9, "centre_eV": -7.3, "lower_mark_eV": -9.7, "upper_mark_eV": -1.4}, "Pb 6p": {"electrons_per_atom": 1.5, "centre_eV": null, "lower_mark_eV": null, "upper_mark_eV": -2.4}, "Br 4p": {"electrons_per_atom": 5.5, "centre_eV": -2.63, "lower_mark_eV": -4.1, "upper_mark_eV": -1.9}}, "shares_within_0.3_eV_of_the_valence_band_top_percent": {"Br 4p": 63, "Pb 6s": 30, "Pb 6p": 5, "the rest": 1}, "shares_within_0.3_eV_of_the_conduction_band_bottom_percent": {"Pb 6p": 84, "Br 4p": 3, "the rest": 13}, "shares_of_the_highest_filled_state_percent": {"Br 4p": 67, "Pb 6s": 32}, "shares_of_the_lowest_empty_state_percent": {"Pb 6p": 87, "the rest": 13}}, "ground_state": {"method": "r²SCAN+rVV10", "program": "our DFT code", "energy_above_hull_meV_per_atom": 36, "magnetic_order": "none"}, "notes_on_the_results": {"notes": ["Part of Pb 6p lies far down, among the s bands, which pull its lower mark down to −15.0 eV, and can pull its centre too, which comes out at −5.31 eV, so neither is given as a value.", "The highest energy at which Cs 5p holds most of the states is −8.48 eV, with no empty range between that and the next filled states.", "The remaining notes are on the crystal's structure and ground state.", "The crystal lies 36 meV per atom above another structure of this formula, one from the Materials Project in space group Pnma."]}, "run_times": {"this_property": ["Our DFT code, r²SCAN+rVV10 single point with density of states (5 atoms, 5×5×5 k-mesh, 10×10×10 k-mesh for the density of states): 5 s on 16 vCPUs (AMD EPYC)."]}}